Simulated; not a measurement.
{"formula": "C18H22N2O6", "space_group": "C2", "property": "orbital make-up of the electronic states", "method": {"name": "r²SCAN+rVV10, with Löwdin's projections of the states", "program": "our DFT code", "known_error": "In our tests on 61 crystals, our DFT code and VASP agreed within 0.05 eV on a centre and 1 point on a share nine times in ten, but another choice of orbitals often changes a share by 10 to 60% of itself, and typically moves a centre by 0.1 eV, or by 0.3 for an early metal's d and 0.7 for a metal's p."}, "notes": ["Our DFT code projects the states on free atoms' orbitals, made orthogonal by Löwdin's method, and our own script averages over energy, so counts and shares are approximate.", "A shell's centre is the mean energy of the middle 80% of its filled states, over all its element's atoms, and its marks are the means around their 10% and 90% points. Its count includes its share of the bonds, so a formally empty shell has one too.", "Energies are from the valence-band top, and states are counted down to −12 eV. A shell may have gaps between its marks, so its centre is a mean and needn't be a level. Weight in a distant band can pull a mark far out, and the centre too.", "The shares of the highest filled and the lowest empty state are means over any states that are degenerate with them. Those within 0.3 eV can differ, since a flatter band nearby can outweigh that state.", "The rest of the states lies in shells that aren't named, such as most elements' outer s, or in no orbital, as between the atoms."], "caution": "Some of these results are doubtful; see the notes after them.", "structure": {"cell": {"a": 11.305, "b": 6.998, "c": 11.735, "beta": 111.35}, "sites": [["C", "4c", 0.018, 0, 0.3329], ["C", "4c", 0.0455, 0.4958, 0.632], ["C", "4c", 0.0387, 0.9148, 0.2218], ["C", "4c", 0.0867, 0.4889, 0.4374], ["C", "4c", 0.1358, 0.4854, 0.5637], ["C", "4c", 0.1473, 0.9821, 0.4358], ["C", "4c", 0.1573, 0.327, 0.0035], ["C", "4c", 0.1758, 0.9704, 0.2407], ["C", "4c", 0.1856, 0.1654, 0.1873], ["H", "4c", 0.0081, 0.1504, 0.6832], ["H", "4c", 0.0279, 0.9676, 0.8653], ["H", "4c", 0.0311, 0.7593, 0.2219], ["H", "4c", 0.0568, 0.9259, 0.6467], ["H", "4c", 0.1049, 0.3018, 0.907], ["H", "4c", 0.1152, 0.4445, 0.0365], ["H", "4c", 0.1471, 0.4821, 0.3841], ["H", "4c", 0.156, 0.8522, 0.4903], ["H", "4c", 0.1694, 0.1041, 0.4984], ["H", "4c", 0.2199, 0.8668, 0.1995], ["H", "4c", 0.2439, 0.8606, 0.9806], ["O", "4c", 0.0872, 0.5077, 0.7454], ["O", "4c", 0.1508, 0.1524, 0.066], ["O", "4c", 0.216, 0.3123, 0.2448], ["N", "4c", 0.239, 0.9742, 0.3735]], "relaxed_in": "r²SCAN+rVV10", "starting_structure": "a measured one from the Crystallography Open Database"}, "values": {"filled_shells": {"C 2p": {"electrons_per_atom": 2.7, "centre_eV": -5.65, "lower_mark_eV": -9.6, "upper_mark_eV": -2.5}, "H 1s": {"electrons_per_atom": 0.7, "centre_eV": -5.7, "lower_mark_eV": -10.1, "upper_mark_eV": -2.9}, "O 2p": {"electrons_per_atom": 4.4, "centre_eV": -4.12, "lower_mark_eV": -7.8, "upper_mark_eV": -1.1}, "N 2p": {"electrons_per_atom": 3.2, "centre_eV": -5.59, "lower_mark_eV": -10.5, "upper_mark_eV": -0.5}}, "shares_within_0.3_eV_of_the_valence_band_top_percent": {"C 2p": 57, "N 2p": 23, "O 2p": 14, "H 1s": 4, "the rest": 2}, "shares_within_0.3_eV_of_the_conduction_band_bottom_percent": {"C 2p": 47, "O 2p": 28, "N 2p": 19, "H 1s": 3, "the rest": 3}, "shares_of_the_highest_filled_state_percent": {"C 2p": 58, "N 2p": 20, "O 2p": 15, "H 1s": 4, "the rest": 2}, "shares_of_the_lowest_empty_state_percent": {"C 2p": 47, "O 2p": 29, "N 2p": 18, "H 1s": 3, "the rest": 3}}, "ground_state": {"method": "r²SCAN+rVV10", "program": "our DFT code", "energy_above_hull_meV_per_atom": 208, "magnetic_order": "none"}, "notes_on_the_results": {"notes": ["What a shell has below the lowest energy that is counted, as in the 2s bands of N, O and F, is left out, so its count can be short. That limit may run through a band here, so the marks and centres of H 1s and N 2p may depend on it.", "The remaining notes are on the crystal's structure and ground state.", "In our tests on crystals of molecules, so narrow a gap in r²SCAN+rVV10 was typically 25 to 40% narrower than HSE06's, which may itself be too narrow."]}, "run_times": {"this_property": ["Our DFT code, r²SCAN+rVV10 single point with density of states (48 atoms, 5×5×5 k-mesh, 10×10×10 k-mesh for the density of states): 8.4 min on 16 vCPUs (Intel Xeon)."]}}